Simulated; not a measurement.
{"formula": "Cs3Ag3As2", "space_group": "R-3m", "property": "band gap", "method": {"name": "HSE06, without phonons or spin–orbit coupling, but for the values that name the coupling", "program": "dft", "known_error": "In our tests on 80 compounds of Cu or Ag, HSE06 missed the measured gap by 0.35 eV on average, and was usually too narrow."}, "notes": ["HSE06's band edges were sought on its k-mesh, at points where the ground state's bands lie at or near their edges, and where its own levels pointed to a narrower gap. So a place that symmetry doesn't fix is usually taken from those bands, and is only rough.", "Coordinates of k are in the reciprocal axes of the conventional cell."], "structure": {"cell": {"a": 6.367, "c": 21.972}, "sites": [["Cs", "3a", 0, 0, 0], ["Cs", "6c", 0, 0, 0.4094], ["Ag", "9d", 0.5, 0, 0.5], ["As", "6c", 0, 0, 0.2463]], "relaxed_in": "r²SCAN+rVV10", "starting_structure": "a calculated one, made by putting other elements into a structure from the Materials Project or the Crystallography Open Database and relaxing it with the learned potential PET-OMat"}, "values": {"band_gap_eV": 1.96, "gap_type": "indirect", "valence_top_at": "near k = (0.15, 0.42, 1)", "conduction_bottom_at": "zone-boundary point k = (0, 0, 1.5)", "least_direct_gap_eV": 2.11, "least_direct_gap_at": "zone-boundary point k = (0, 0.5, 1)", "band_gap_with_spin_orbit_eV": 1.95}, "ground_state": {"method": "r²SCAN+rVV10", "program": "dft", "energy_above_hull_meV_per_atom": 0, "band_gap_eV": 1.63, "magnetic_order": "none"}, "notes_on_the_results": {"notes": ["The gap with spin–orbit coupling is HSE06's, less the 0.01 eV that the coupling takes from the gap in r²SCAN on this structure."]}, "run_times": {"this_property": ["HSE06 single point with band energies (8 atoms, 50 k-points, bands at 5 k-points): 43 s on 16 vCPUs (Intel Xeon).", "r²SCAN single point, 2 runs (8 atoms): 10 s (50 k-points) and 13 s (196 k-points) on 4 vCPUs (Intel Xeon).", "r²SCAN single point with band energies, 2 runs (8 atoms, 50 k-points): 19 s (bands at 49 k-points) and 20 s (bands at 35 k-points) on 4 vCPUs (Intel Xeon).", "r²SCAN+SOC single point with band energies (8 atoms, 50 k-points, with a search for the band edges over many further k-points): 23 s on 16 vCPUs (Intel Xeon).", "Together these used 22 vCPU-minutes.", "Of these, the runs added for a study of the band edges with spin–orbit coupling (methods run: r²SCAN, r²SCAN+SOC) used 10 vCPU-minutes.", "A calculation may also rest on runs that weren't added for it."]}}